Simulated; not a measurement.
{"formula": "RbAgMn2Br8", "space_group": "P-3", "property": "plasma frequency and Fermi velocity", "method": {"name": "r²SCAN+U+rVV10 (U = 1.7 eV on Mn)", "program": "The DFT code and BoltzTraP2 26.3.1", "known_error": "In our tests on 28 metals, its plasma frequencies missed the measured ones by 13% in the median and were mostly too high, most of all in the magnets Fe and FeSn, at 1.7 and 2.6 times the measured."}, "notes": ["BoltzTraP2 interpolated the bands from 266 irreducible k-points. The sums over the Fermi surface are at 300 K, without spin–orbit coupling. The plasma frequency is Drude's, unscreened. All electrons are taken to have one mean free path λ, which isn't calculated. Correlations that make electrons heavier are left out.", "These figures depend on the U, and this method can leave a real Mott insulator metallic.", "These are the figures of the magnetic order that is given, and can change much with that order.", "The remaining notes are on the crystal's structure and ground state.", "r²SCAN+U+rVV10 can choose the wrong magnetic order, or give one to a crystal that really has none."], "caution": "Some of these results are doubtful; see the notes after them.", "values": {"plasma_frequency_eV": 0.51, "rms_fermi_velocity_1e5_m_per_s": 1.42, "resistivity_times_mean_free_path_1e-16_ohm_m2": 307, "lowest_plasma_frequency_eV": 0.48, "highest_plasma_frequency_eV": 0.56, "resistivity_times_mean_free_path_along_best_axis_1e-16_ohm_m2": 306, "resistivity_times_mean_free_path_along_worst_axis_1e-16_ohm_m2": 308, "spin_polarisation_of_current_percent": 100}, "structure": {"cell": {"a": 6.702, "c": 9.269}, "sites": [["Rb", "1a", 0, 0, 0], ["Ag", "1b", 0, 0, 0.5], ["Mn", "2d", "1/3", "2/3", 0.261], ["Br", "2d", "1/3", "2/3", -0.002], ["Br", "6g", -0.0256, 0.3073, 0.3279]], "relaxed_in": "r²SCAN+U+rVV10 (U = 1.7 eV on Mn)", "starting_structure": "a calculated one from the Alexandria database"}, "ground_state": {"method": "r²SCAN+U+rVV10", "program": "dft", "energy_above_hull_meV_per_atom": 96, "magnetic_order": "ferrimagnetic"}, "notes_on_the_results": {"notes": ["The plasma frequency is 0.48 eV in the ab plane and 0.56 along c, with a root mean square of 0.51.", "The resistivity times λ is 306 × 10⁻¹⁶ Ω m² in the ab plane and 308 along c, with a harmonic mean of 307.", "The mean plasma frequency is 0.51 eV for the majority spin and 0.00 eV for the minority spin, which add in squares. In these sums the two spins have 0.15 and 0.00 states per eV and atom. With one relaxation time, the current's spin polarisation is 100%, in favour of the majority spin.", "In this method it has few carriers, whose number rests on a slight overlap of the bands, so these figures are only rough.", "The remaining notes are on the crystal's structure and ground state.", "The Mn ions lie on a symmetry axis and, by a rough count from the net moment, may have their d level partly filled, and no run started from a Jahn–Teller distortion that alternates from ion to ion. So r²SCAN+U+rVV10 could have missed a gap that needs such a distortion, or an order of the orbitals or charges.", "The crystal comes out as a metal with its U, which suits insulators: a U favours moments, and an order of charges or orbitals that would open a gap can be missed."]}, "run_times": {"this_property": ["r²SCAN+U+rVV10 single point with band energies, 5 runs (12 atoms, 288 k-points, spin-polarised): from 35 s (bands at 116 k-points) to 73 s (bands at 320 k-points) on 16 vCPUs (Intel Xeon), summing to 4.4 min.", "BoltzTraP2, band interpolation and Boltzmann transport, 3 runs (12 atoms, 11 bands): from 3 s (38 irreducible k-points) to 3 s (266 irreducible k-points) on 4 vCPUs (AMD EPYC), summing to 9 s.", "Together these used 70 vCPU-minutes."]}}